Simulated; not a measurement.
{"series": "Responses to fields and strains: Hf0.5Zr0.5O2 with 2 Er on cation sites and 1 anion vacancy, in a cell of 32 formula units, as a (111) film", "what_changes": "the strain", "about": "These values are gathered from the members' own records, and the series may have further members that aren't given here. A pair of members is compared in the methods that have both. The methods disagree on it if two put it in opposite orders, each by more than any stated margin, and it's otherwise too close to tell if one is within that margin. Signs are counted likewise. A percentage is null where the mean size is within the margin. Agreement between methods doesn't show that they're right.", "quantities": [{"quantity": "the polar phase's static permittivity normal to the film", "methods_and_checks": ["DFT, for one domain at 0 K, from structures that the learned potential PET-MAD proposed. Each functional has its own relaxations. Against measurements, the static permittivity of stress-free cells in r²SCAN+rVV10 had errors of −31 to +145% (8 values) in HfO2 and its alloys and −11 to +27% (6 values) in ZrO2 and its alloys."], "members": [{"member": "-2%", "r²SCAN+rVV10": 22.6, "r²SCAN": 23.3, "PBEsol": 23.9, "LDA": 22.6}, {"member": "0%", "r²SCAN+rVV10": 22.5, "r²SCAN": 23.2, "PBEsol": 23.8, "LDA": 22.5}, {"member": "2%", "r²SCAN+rVV10": 24.6, "r²SCAN": 25.5, "PBEsol": 26.1, "LDA": 24.9}], "agreement": {"margin": 0.2, "all methods": {"on_each_member's_sign": {"agree": 3, "disagree": 0}, "on_each_pair's_order": {"agree": 2, "disagree": 0, "too_close_to_tell": 1}}, "r²SCAN against r²SCAN+rVV10": {"on_each_member's_sign": {"agree": 3, "disagree": 0}, "on_each_pair's_order": {"agree": 2, "disagree": 0, "too_close_to_tell": 1}, "mean_difference": 0.767, "mean_absolute_difference_as_percent_of_the_mean_size": 3.3, "mean_absolute_difference_in_changes_between_members_as_percent_of_their_mean_size": 9.5}, "PBEsol against r²SCAN+rVV10": {"on_each_member's_sign": {"agree": 3, "disagree": 0}, "on_each_pair's_order": {"agree": 2, "disagree": 0, "too_close_to_tell": 1}, "mean_difference": 1.37, "mean_absolute_difference_as_percent_of_the_mean_size": 5.9, "mean_absolute_difference_in_changes_between_members_as_percent_of_their_mean_size": 9.5}, "LDA against r²SCAN+rVV10": {"on_each_member's_sign": {"agree": 3, "disagree": 0}, "on_each_pair's_order": {"agree": 2, "disagree": 0, "too_close_to_tell": 1}, "mean_difference": 0.1, "mean_absolute_difference_as_percent_of_the_mean_size": 0.4, "mean_absolute_difference_in_changes_between_members_as_percent_of_their_mean_size": 14.3}}}, {"quantity": "the polar phase's e33, in C/m²", "methods_and_checks": ["DFT, for one domain at 0 K, from structures that the learned potential PET-MAD proposed. Each functional has its own relaxations. Signs are for an axis along the polarisation, as counted from the fluorite structure. This quantity wasn't checked against measurements in HfO2 or ZrO2."], "members": [{"member": "-2%", "r²SCAN+rVV10": -1.81, "r²SCAN": -1.53, "PBEsol": -1.68, "LDA": -2.01}, {"member": "0%", "r²SCAN+rVV10": -1.34, "r²SCAN": -1.16, "PBEsol": -1.23, "LDA": -1.42}, {"member": "2%", "r²SCAN+rVV10": -1.3, "r²SCAN": -1.3, "PBEsol": -1.21, "LDA": -1.22}], "agreement": {"margin": 0.015, "all methods": {"on_each_member's_sign": {"agree": 3, "disagree": 0}, "on_each_pair's_order": {"agree": 2, "disagree": 1}}, "r²SCAN against r²SCAN+rVV10": {"on_each_member's_sign": {"agree": 3, "disagree": 0}, "on_each_pair's_order": {"agree": 2, "disagree": 1}, "mean_difference": 0.153, "mean_absolute_difference_as_percent_of_the_mean_size": 10.3, "mean_absolute_difference_in_changes_between_members_as_percent_of_their_mean_size": 54.9}, "PBEsol against r²SCAN+rVV10": {"on_each_member's_sign": {"agree": 3, "disagree": 0}, "on_each_pair's_order": {"agree": 3, "disagree": 0}, "mean_difference": 0.11, "mean_absolute_difference_as_percent_of_the_mean_size": 7.4, "mean_absolute_difference_in_changes_between_members_as_percent_of_their_mean_size": 7.8}, "LDA against r²SCAN+rVV10": {"on_each_member's_sign": {"agree": 3, "disagree": 0}, "on_each_pair's_order": {"agree": 3, "disagree": 0}, "mean_difference": -0.0667, "mean_absolute_difference_as_percent_of_the_mean_size": 8.1, "mean_absolute_difference_in_changes_between_members_as_percent_of_their_mean_size": 54.9}}}, {"quantity": "the polar phase's d33 with its plane clamped, in pm/V", "methods_and_checks": ["DFT, for one domain at 0 K, from structures that the learned potential PET-MAD proposed. Each functional has its own relaxations. Signs are for an axis along the polarisation, as counted from the fluorite structure. This quantity wasn't checked against measurements in HfO2 or ZrO2."], "members": [{"member": "-2%", "r²SCAN+rVV10": -3.33, "r²SCAN": -3.48, "PBEsol": -3.21, "LDA": -2.93}, {"member": "0%", "r²SCAN+rVV10": -1.93, "r²SCAN": -2.02, "PBEsol": -1.75, "LDA": -1.47}, {"member": "2%", "r²SCAN+rVV10": 0.2, "r²SCAN": 0.18, "PBEsol": 0.66, "LDA": 1.17}], "agreement": {"margin": 0.05, "all methods": {"on_each_member's_sign": {"agree": 3, "disagree": 0}, "on_each_pair's_order": {"agree": 3, "disagree": 0}}, "r²SCAN against r²SCAN+rVV10": {"on_each_member's_sign": {"agree": 3, "disagree": 0}, "on_each_pair's_order": {"agree": 3, "disagree": 0}, "mean_difference": -0.0867, "mean_absolute_difference_as_percent_of_the_mean_size": 4.8, "mean_absolute_difference_in_changes_between_members_as_percent_of_their_mean_size": 3.7}, "PBEsol against r²SCAN+rVV10": {"on_each_member's_sign": {"agree": 3, "disagree": 0}, "on_each_pair's_order": {"agree": 3, "disagree": 0}, "mean_difference": 0.253, "mean_absolute_difference_as_percent_of_the_mean_size": 13.9, "mean_absolute_difference_in_changes_between_members_as_percent_of_their_mean_size": 9.6}, "LDA against r²SCAN+rVV10": {"on_each_member's_sign": {"agree": 3, "disagree": 0}, "on_each_pair's_order": {"agree": 3, "disagree": 0}, "mean_difference": 0.61, "mean_absolute_difference_as_percent_of_the_mean_size": 33.5, "mean_absolute_difference_in_changes_between_members_as_percent_of_their_mean_size": 16.1}}}, {"quantity": "the tetragonal phase's static permittivity normal to the film, with its fourfold axis at about 55° to the film's normal", "methods_and_checks": ["DFT, for one domain at 0 K, from structures that the learned potential PET-MAD proposed. Each functional has its own relaxations. Against measurements, the static permittivity of stress-free cells in r²SCAN+rVV10 had errors of −31 to +145% (8 values) in HfO2 and its alloys and −11 to +27% (6 values) in ZrO2 and its alloys."], "members": [{"member": "-2%", "note": "In r²SCAN+rVV10, r²SCAN and PBEsol the tetragonal cell has distorted with the cell's own period, and only 53 to 61% of the Hf and Zr that could have eight bonds keep them. That can halve its permittivity. The other methods are in a less distorted form.", "r²SCAN+rVV10": 37.8, "r²SCAN": 36.6, "PBEsol": 39.3, "LDA": 40.9}, {"member": "0%", "r²SCAN+rVV10": 45.3, "r²SCAN": 42.8, "PBEsol": 43.3, "LDA": 37.4}, {"member": "2%", "note": "In every method the tetragonal cell has distorted with the cell's own period, and only 30 to 50% of the Hf and Zr that could have eight bonds keep them. That can halve its permittivity.", "r²SCAN+rVV10": 26.4, "r²SCAN": 29.6, "PBEsol": 28.3, "LDA": 25.2}], "agreement": {"margin": 0.4, "all methods": {"on_each_member's_sign": {"agree": 3, "disagree": 0}, "on_each_pair's_order": {"agree": 2, "disagree": 1}}, "r²SCAN against r²SCAN+rVV10": {"on_each_member's_sign": {"agree": 3, "disagree": 0}, "on_each_pair's_order": {"agree": 3, "disagree": 0}, "mean_difference": -0.167, "mean_absolute_difference_as_percent_of_the_mean_size": 6.3, "mean_absolute_difference_in_changes_between_members_as_percent_of_their_mean_size": 30.2}, "PBEsol against r²SCAN+rVV10": {"on_each_member's_sign": {"agree": 3, "disagree": 0}, "on_each_pair's_order": {"agree": 3, "disagree": 0}, "mean_difference": 0.467, "mean_absolute_difference_as_percent_of_the_mean_size": 4.9, "mean_absolute_difference_in_changes_between_members_as_percent_of_their_mean_size": 20.6}, "LDA against r²SCAN+rVV10": {"on_each_member's_sign": {"agree": 3, "disagree": 0}, "on_each_pair's_order": {"agree": 2, "disagree": 1}, "mean_difference": -2.0, "mean_absolute_difference_as_percent_of_the_mean_size": 11.1, "mean_absolute_difference_in_changes_between_members_as_percent_of_their_mean_size": 58.2}}}]}